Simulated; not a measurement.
{"material": "amorphous Zr₀.₉Ta₀.₁O₂.₀₅ on GaN", "family": "amorphous insulators on GaN and silicon carbide", "design": {"channel": "GaN", "host": "Zr", "guest": "Ta", "share": 0.1, "nitrogen": 0}, "what": "one periodic stack of amorphous Zr₀.₉Ta₀.₁O₂.₀₅ and GaN(0001), with two interfaces", "formula": "Ga120Ta4Zr31H18N120O81", "method": "Quenched from the melt with the learned potential PET-MAD, and partly relaxed in r²SCAN with the channel's inner planes held. The barriers use this stack's line-up, HSE06 edges for the channel, and dielectric-dependent PBE0 edges for the vibrating glass. The channel is two mirrored halves, whose backs are capped with hydrogen and face each other across a gap.", "check_against_measurements": {"summary": "Barriers for holes were compared with 18 photoemission values from three groups, mostly of simple oxides on GaN. A change of insulator within one group's values was 0.63 eV off, against 1.03 eV for predicting no change, but among the metal oxides alone it was hardly better than predicting no change. Barriers for electrons failed the same check (1.6 eV off, no better than no change), and oxynitrides, the interface's own dipole and the other properties are unchecked.", "properties": {"barrier for holes": {"bar": "missed, with an error in a change of 0.63 eV, where 0.5 was allowed and predicting no change gives 1.03", "least_change_taken_as_resolved": "0.65 eV"}}, "failed": {"barrier for electrons": "an error in a change of 1.63 eV, against a bar of 0.50 and 1.60 for predicting no change"}}, "known_limit": "Against 12 measured cases on GaN and SiC, ten of this method's conduction edges were within about 0.8 eV, as often high as low. MgO's was about 3 eV too low, and that of an oxide of Al and Ti 1.5 eV too high. So a change in the barrier for electrons between insulators was no better than predicting none.", "caveats": ["By our own rule, a cell is partly crystallised if its cations' strongest Bragg peak is over half a perfect crystal's. Glassy ones have 0.15 to 0.4 of it, and some lie between.", "The hybrid's gaps of these glasses can miss those of real films by about 2 eV either way. Silica's is 9.9 eV against a measured 8.9 (Afanas'ev and Stesmans, 2000), and MgO's barriers on GaN are 2.3 eV for holes and 0.1 for electrons, against a measured 1.2 and 2.8 (Supardan and colleagues, 2019)."], "against_photoemission": "This very pair wasn't compared. In the check's ZrO₂ on GaN, the insulator's conduction edge over the channel's valence edge is 0.32 eV below one group's measured value, and the barrier for holes is 0.75 eV above one group's measured value. This design may miss by another amount.", "quench_ps": 13.8, "partly_crystallised": false, "strongest_bragg_peak_of_the_cations": 0.305, "barriers_ev": {"electrons": 1.274, "holes": 1.016}, "r2scan_gap_at_one_k_point_ev": 2.343, "largest_force_left_ev_angstrom": 0.077, "structure_from_learned_potential": {"lattice_angstrom": [[9.567, 5.524, 0.0], [-9.567, 5.524, 0.0], [0.0, 0.0, 44.483]], "sites_fractional": [["Ga", 0.0003, 0.4934, 0.6295], ["Ga", 0.1608, 0.8282, 0.6322], ["Ga", 0.0057, 0.0031, 0.6286], ["Ga", 0.1726, 0.3326, 0.6333], ["Ga", 0.3333, 0.6662, 0.6315], ["Ga", 0.3373, 0.1657, 0.6318], ["Ga", 0.4989, 0.4949, 0.6288], ["Ga", 0.6616, 0.8278, 0.6281], ["Ga", 0.5039, 0.9998, 0.6322], ["Ga", 0.6667, 0.3302, 0.6305], ["Ga", 0.835, 0.6665, 0.6271], ["Ga", 0.8386, 0.1667, 0.6289], ["N", 0.1658, 0.665, 0.6169], ["N", 0.3324, 0.995, 0.6186], ["N", 0.1731, 0.1694, 0.6162], ["N", 0.3336, 0.5003, 0.6168], ["N", 0.4946, 0.8322, 0.6155], ["N", 0.5007, 0.3289, 0.6154], ["N", 0.6656, 0.6632, 0.6151], ["N", 0.8344, 0.9962, 0.616], ["N", 0.6697, 0.1658, 0.6162], ["N", 0.8343, 0.4969, 0.6161], ["N", 0.0016, 0.8339, 0.6151], ["N", 0.0068, 0.3304, 0.6158], ["Ga", 0.1671, 0.667, 0.5728], ["Ga", 0.3332, 0.9992, 0.5735], ["Ga", 0.1684, 0.1682, 0.5725], ["Ga", 0.3326, 0.4999, 0.5728], ["Ga", 0.4982, 0.8332, 0.5721], ["Ga", 0.4998, 0.3323, 0.5721], ["Ga", 0.6661, 0.6661, 0.5715], ["Ga", 0.8337, 0.9996, 0.572], ["Ga", 0.6666, 0.1663, 0.5724], ["Ga", 0.8333, 0.4988, 0.5721], ["Ga", 0.0012, 0.8339, 0.5717], ["Ga", 0.0018, 0.3329, 0.5722], ["N", 0.0, 0.5, 0.558], ["N", 0.1667, 0.8333, 0.558], ["N", 0.0, 0.0, 0.558], ["N", 0.1667, 0.3333, 0.558], ["N", 0.3333, 0.6667, 0.558], ["N", 0.3333, 0.1667, 0.558], ["N", 0.5, 0.5, 0.558], ["N", 0.6667, 0.8333, 0.558], ["N", 0.5, 0.0, 0.558], ["N", 0.6667, 0.3333, 0.558], ["N", 0.8333, 0.6667, 0.558], ["N", 0.8333, 0.1667, 0.558], ["Ga", 0.0, 0.5, 0.514], ["Ga", 0.1667, 0.8333, 0.514], ["Ga", 0.0, 0.0, 0.514], ["Ga", 0.1667, 0.3333, 0.514], ["Ga", 0.3333, 0.6667, 0.514], ["Ga", 0.3333, 0.1667, 0.514], ["Ga", 0.5, 0.5, 0.514], ["Ga", 0.6667, 0.8333, 0.514], ["Ga", 0.5, 0.0, 0.514], ["Ga", 0.6667, 0.3333, 0.514], ["Ga", 0.8333, 0.6667, 0.514], ["Ga", 0.8333, 0.1667, 0.514], ["N", 0.1667, 0.6667, 0.4996], ["N", 0.3333, 1.0, 0.4996], ["N", 0.1667, 0.1667, 0.4996], ["N", 0.3333, 0.5, 0.4996], ["N", 0.5, 0.8333, 0.4996], ["N", 0.5, 0.3333, 0.4996], ["N", 0.6667, 0.6667, 0.4996], ["N", 0.8333, 1.0, 0.4996], ["N", 0.6667, 0.1667, 0.4996], ["N", 0.8333, 0.5, 0.4996], ["N", 0.0, 0.8333, 0.4996], ["N", 1.0, 0.3333, 0.4996], ["Ga", 0.1667, 0.6667, 0.4556], ["Ga", 0.3333, 1.0, 0.4556], ["Ga", 0.1667, 0.1667, 0.4556], ["Ga", 0.3333, 0.5, 0.4556], ["Ga", 0.5, 0.8333, 0.4556], ["Ga", 0.5, 0.3333, 0.4556], ["Ga", 0.6667, 0.6667, 0.4556], ["Ga", 0.8333, 1.0, 0.4556], ["Ga", 0.6667, 0.1667, 0.4556], ["Ga", 0.8333, 0.5, 0.4556], ["Ga", 0.0, 0.8333, 0.4556], ["Ga", 1.0, 0.3333, 0.4556], ["N", 0.0, 0.5, 0.4412], ["N", 0.1667, 0.8333, 0.4412], ["N", 0.0, 0.0, 0.4412], ["N", 0.1667, 0.3333, 0.4412], ["N", 0.3333, 0.6667, 0.4412], ["N", 0.3333, 0.1667, 0.4412], ["N", 0.5, 0.5, 0.4412], ["N", 0.6667, 0.8333, 0.4412], ["N", 0.5, 0.0, 0.4412], ["N", 0.6667, 0.3333, 0.4412], ["N", 0.8333, 0.6667, 0.4412], ["N", 0.8333, 0.1667, 0.4412], ["Ga", 0.0, 0.5, 0.3972], ["Ga", 0.1667, 0.8333, 0.3972], ["Ga", 0.0, 0.0, 0.3972], ["Ga", 0.1667, 0.3333, 0.3972], ["Ga", 0.3333, 0.6667, 0.3972], ["Ga", 0.3333, 0.1667, 0.3972], ["Ga", 0.5, 0.5, 0.3972], ["Ga", 0.6667, 0.8333, 0.3972], ["Ga", 0.5, 0.0, 0.3972], ["Ga", 0.6667, 0.3333, 0.3972], ["Ga", 0.8333, 0.6667, 0.3972], ["Ga", 0.8333, 0.1667, 0.3972], ["N", 0.1667, 0.6667, 0.3828], ["N", 0.3333, 1.0, 0.3828], ["N", 0.1667, 0.1667, 0.3828], ["N", 0.3333, 0.5, 0.3828], ["N", 0.5, 0.8333, 0.3828], ["N", 0.5, 0.3333, 0.3828], ["N", 0.6667, 0.6667, 0.3828], ["N", 0.8333, 1.0, 0.3828], ["N", 0.6667, 0.1667, 0.3828], ["N", 0.8333, 0.5, 0.3828], ["N", 0.0, 0.8333, 0.3828], ["N", 1.0, 0.3333, 0.3828], ["H", 0.3333, 1.0, 0.3599], ["H", 0.1667, 0.1667, 0.3599], ["H", 0.3333, 0.5, 0.3599], ["H", 0.5, 0.8333, 0.3599], ["H", 0.6667, 0.6667, 0.3599], ["H", 0.6667, 0.1667, 0.3599], ["H", 0.8333, 0.5, 0.3599], ["H", 0.0, 0.8333, 0.3599], ["H", 1.0, 0.3333, 0.3599], ["Ga", 0.0073, 0.5097, 0.0001], ["Ga", 0.1759, 0.8422, 0.9998], ["Ga", 0.0085, 0.0082, 0.0007], ["Ga", 0.1752, 0.344, 0.0001], ["Ga", 0.3388, 0.6715, 0.0027], ["Ga", 0.3415, 0.1758, 0.0039], ["Ga", 0.5073, 0.5044, 0.0006], ["Ga", 0.6732, 0.8351, 0.0007], ["Ga", 0.5074, 0.0047, 0.9992], ["Ga", 0.6712, 0.3352, 0.9991], ["Ga", 0.8397, 0.6722, 0.9994], ["Ga", 0.8402, 0.1709, 0.9968], ["N", 0.1723, 0.6747, 0.0152], ["N", 0.3417, 0.0047, 0.0148], ["N", 0.1728, 0.1768, 0.0154], ["N", 0.3405, 0.505, 0.0152], ["N", 0.507, 0.8388, 0.0146], ["N", 0.511, 0.3412, 0.0157], ["N", 0.6753, 0.6714, 0.0151], ["N", 0.8384, 0.0053, 0.0135], ["N", 0.6741, 0.1687, 0.0137], ["N", 0.8384, 0.5048, 0.0133], ["N", 0.0067, 0.839, 0.0138], ["N", 0.0037, 0.3391, 0.013], ["Ga", 0.167, 0.6678, 0.0588], ["Ga", 0.3346, 0.9997, 0.0585], ["Ga", 0.1671, 0.1682, 0.0589], ["Ga", 0.3342, 0.5, 0.0588], ["Ga", 0.5014, 0.8348, 0.0584], ["Ga", 0.5025, 0.3351, 0.0589], ["Ga", 0.668, 0.6673, 0.0585], ["Ga", 0.8338, 0.0013, 0.0578], ["Ga", 0.6679, 0.1668, 0.0576], ["Ga", 0.8336, 0.5005, 0.0577], ["Ga", 0.0007, 0.8338, 0.058], ["Ga", 0.9997, 0.3334, 0.0576], ["N", 0.0, 0.5, 0.0728], ["N", 0.1667, 0.8333, 0.0728], ["N", 0.0, 0.0, 0.0728], ["N", 0.1667, 0.3333, 0.0728], ["N", 0.3333, 0.6667, 0.0728], ["N", 0.3333, 0.1667, 0.0728], ["N", 0.5, 0.5, 0.0728], ["N", 0.6667, 0.8333, 0.0728], ["N", 0.5, 0.0, 0.0728], ["N", 0.6667, 0.3333, 0.0728], ["N", 0.8333, 0.6667, 0.0728], ["N", 0.8333, 0.1667, 0.0728], ["Ga", 0.0, 0.5, 0.1168], ["Ga", 0.1667, 0.8333, 0.1168], ["Ga", 0.0, 0.0, 0.1168], ["Ga", 0.1667, 0.3333, 0.1168], ["Ga", 0.3333, 0.6667, 0.1168], ["Ga", 0.3333, 0.1667, 0.1168], ["Ga", 0.5, 0.5, 0.1168], ["Ga", 0.6667, 0.8333, 0.1168], ["Ga", 0.5, 0.0, 0.1168], ["Ga", 0.6667, 0.3333, 0.1168], ["Ga", 0.8333, 0.6667, 0.1168], ["Ga", 0.8333, 0.1667, 0.1168], ["N", 0.1667, 0.6667, 0.1312], ["N", 0.3333, 1.0, 0.1312], ["N", 0.1667, 0.1667, 0.1312], ["N", 0.3333, 0.5, 0.1312], ["N", 0.5, 0.8333, 0.1312], ["N", 0.5, 0.3333, 0.1312], ["N", 0.6667, 0.6667, 0.1312], ["N", 0.8333, 1.0, 0.1312], ["N", 0.6667, 0.1667, 0.1312], ["N", 0.8333, 0.5, 0.1312], ["N", 0.0, 0.8333, 0.1312], ["N", 1.0, 0.3333, 0.1312], ["Ga", 0.1667, 0.6667, 0.1752], ["Ga", 0.3333, 1.0, 0.1752], ["Ga", 0.1667, 0.1667, 0.1752], ["Ga", 0.3333, 0.5, 0.1752], ["Ga", 0.5, 0.8333, 0.1752], ["Ga", 0.5, 0.3333, 0.1752], ["Ga", 0.6667, 0.6667, 0.1752], ["Ga", 0.8333, 1.0, 0.1752], ["Ga", 0.6667, 0.1667, 0.1752], ["Ga", 0.8333, 0.5, 0.1752], ["Ga", 0.0, 0.8333, 0.1752], ["Ga", 1.0, 0.3333, 0.1752], ["N", 0.0, 0.5, 0.1895], ["N", 0.1667, 0.8333, 0.1895], ["N", 0.0, 0.0, 0.1895], ["N", 0.1667, 0.3333, 0.1895], ["N", 0.3333, 0.6667, 0.1895], ["N", 0.3333, 0.1667, 0.1895], ["N", 0.5, 0.5, 0.1895], ["N", 0.6667, 0.8333, 0.1895], ["N", 0.5, 0.0, 0.1895], ["N", 0.6667, 0.3333, 0.1895], ["N", 0.8333, 0.6667, 0.1895], ["N", 0.8333, 0.1667, 0.1895], ["Ga", 0.0, 0.5, 0.2335], ["Ga", 0.1667, 0.8333, 0.2335], ["Ga", 0.0, 0.0, 0.2335], ["Ga", 0.1667, 0.3333, 0.2335], ["Ga", 0.3333, 0.6667, 0.2335], ["Ga", 0.3333, 0.1667, 0.2335], ["Ga", 0.5, 0.5, 0.2335], ["Ga", 0.6667, 0.8333, 0.2335], ["Ga", 0.5, 0.0, 0.2335], ["Ga", 0.6667, 0.3333, 0.2335], ["Ga", 0.8333, 0.6667, 0.2335], ["Ga", 0.8333, 0.1667, 0.2335], ["N", 0.1667, 0.6667, 0.2479], ["N", 0.3333, 1.0, 0.2479], ["N", 0.1667, 0.1667, 0.2479], ["N", 0.3333, 0.5, 0.2479], ["N", 0.5, 0.8333, 0.2479], ["N", 0.5, 0.3333, 0.2479], ["N", 0.6667, 0.6667, 0.2479], ["N", 0.8333, 1.0, 0.2479], ["N", 0.6667, 0.1667, 0.2479], ["N", 0.8333, 0.5, 0.2479], ["N", 0.0, 0.8333, 0.2479], ["N", 1.0, 0.3333, 0.2479], ["H", 0.3333, 1.0, 0.2709], ["H", 0.1667, 0.1667, 0.2709], ["H", 0.3333, 0.5, 0.2709], ["H", 0.5, 0.8333, 0.2709], ["H", 0.6667, 0.6667, 0.2709], ["H", 0.6667, 0.1667, 0.2709], ["H", 0.8333, 0.5, 0.2709], ["H", 0.0, 0.8333, 0.2709], ["H", 1.0, 0.3333, 0.2709], ["O", 0.7687, 0.3189, 0.8931], ["Zr", 0.6868, 0.1795, 0.9305], ["O", 0.592, 0.726, 0.9041], ["O", 0.5205, 0.2142, 0.7792], ["Zr", 0.6643, 0.6182, 0.9301], ["O", 0.658, 0.8103, 0.9593], ["O", 0.2214, 0.0856, 0.7829], ["Zr", 0.5767, 0.3073, 0.8774], ["O", 0.9413, 0.8984, 0.8518], ["O", 0.3609, 0.1538, 0.7298], ["O", 0.7861, 0.4574, 0.7807], ["O", 0.8271, 0.8878, 0.7032], ["Ta", 0.8681, 0.6899, 0.8534], ["O", 0.8684, 0.3566, 0.8339], ["Zr", 0.0236, 0.7323, 0.9287], ["O", 0.1926, 0.9562, 0.8356], ["O", 0.9412, 0.4987, 0.7233], ["Zr", 0.0162, 0.9423, 0.8021], ["O", 0.0785, 0.8101, 0.782], ["O", 0.6563, 0.3381, 0.672], ["O", 0.3574, 0.2199, 0.8581], ["O", 0.031, 0.0451, 0.9606], ["Zr", 0.8465, 0.0801, 0.7626], ["Zr", 0.5157, 0.8191, 0.9349], ["O", 0.6881, 0.5348, 0.8471], ["O", 0.904, 0.2772, 0.7798], ["O", 0.5978, 0.5536, 0.7702], ["Zr", 0.256, 0.9565, 0.7527], ["O", 0.0043, 0.4674, 0.6704], ["O", 0.1101, 0.9668, 0.7221], ["O", 0.4983, 0.4839, 0.6699], ["Zr", 0.7707, 0.9583, 0.8738], ["O", 0.2026, 0.3272, 0.6749], ["O", 0.0712, 0.6059, 0.9048], ["O", 0.621, 0.8302, 0.6674], ["O", 0.3237, 0.3596, 0.7296], ["Zr", 0.5348, 0.1683, 0.7056], ["O", 0.8509, 0.679, 0.9565], ["O", 0.6046, 0.3691, 0.7265], ["O", 0.6661, 0.9203, 0.7366], ["O", 0.8528, 0.686, 0.7278], ["Ta", 0.1745, 0.5354, 0.9337], ["O", 0.2154, 0.1687, 0.9119], ["O", 0.8341, 0.113, 0.8481], ["O", 0.1242, 0.1909, 0.8425], ["O", 0.6003, 0.4533, 0.9044], ["O", 0.0852, 0.5763, 0.788], ["Zr", 0.9916, 0.2678, 0.8207], ["Zr", 0.0446, 0.1829, 0.9324], ["O", 0.1573, 0.4761, 0.7221], ["Zr", 0.7019, 0.9921, 0.6928], ["O", 0.059, 0.3706, 0.9085], ["Zr", 0.7192, 0.2709, 0.7989], ["Zr", 0.1386, 0.6386, 0.6979], ["O", 0.3272, 0.7548, 0.8501], ["O", 0.5278, 0.5177, 0.9603], ["O", 0.1715, 0.3782, 0.9579], ["O", 0.3323, 0.6629, 0.9081], ["Zr", 0.9353, 0.3181, 0.706], ["O", 0.543, 0.0325, 0.6735], ["Zr", 0.6164, 0.637, 0.8123], ["Ta", 0.9633, 0.8429, 0.6957], ["O", 0.3566, 0.1857, 0.9638], ["Zr", 0.9497, 0.6085, 0.761], ["O", 0.8613, 0.6977, 0.8968], ["Zr", 0.5005, 0.8798, 0.7686], ["Zr", 0.3729, 0.5333, 0.7027], ["O", 0.639, 0.7817, 0.8483], ["Zr", 0.2142, 0.1753, 0.7014], ["Zr", 0.7079, 0.7539, 0.7462], ["O", 0.9591, 0.09, 0.7988], ["O", 0.8351, 0.6758, 0.669], ["O", 0.9713, 0.1749, 0.7262], ["O", 0.3522, 0.1636, 0.6737], ["O", 0.8567, 0.1627, 0.6704], ["O", 0.4896, 0.1457, 0.9074], ["O", 0.4179, 0.5695, 0.8255], ["O", 0.8399, 0.7332, 0.8105], ["O", 0.6625, 0.0632, 0.784], ["Zr", 0.9757, 0.4426, 0.8731], ["O", 0.441, 0.9733, 0.7347], ["O", 0.1422, 0.9052, 0.9018], ["Zr", 0.2123, 0.7607, 0.8177], ["O", 0.6462, 0.9878, 0.9046], ["O", 0.0468, 0.5618, 0.9588], ["O", 0.52, 0.9964, 0.9562], ["O", 0.1118, 0.7871, 0.6735], ["O", 0.3357, 0.6733, 0.9613], ["O", 0.8534, 0.1724, 0.9534], ["Zr", 0.6745, 0.5164, 0.6942], ["Zr", 0.4351, 0.6653, 0.8677], ["O", 0.7259, 0.1872, 0.718], ["O", 0.1967, 0.3803, 0.7972], ["O", 0.0492, 0.0089, 0.6695], ["O", 0.1246, 0.4266, 0.8501], ["O", 0.1629, 0.748, 0.735], ["O", 0.5854, 0.6193, 0.7136], ["O", 0.9551, 0.0482, 0.8973], ["O", 0.5787, 0.2131, 0.8357], ["O", 0.0048, 0.6405, 0.8475], ["O", 0.3613, 0.4571, 0.8752], ["Ta", 0.2976, 0.3679, 0.8381], ["O", 0.1845, 0.8668, 0.9574], ["Zr", 0.3047, 0.0622, 0.9316], ["Zr", 0.2259, 0.5339, 0.7682], ["Zr", 0.4646, 0.3443, 0.7602], ["O", 0.3408, 0.715, 0.791], ["O", 0.3604, 0.9439, 0.7937], ["O", 0.4003, 0.66, 0.74], ["O", 0.8931, 0.9096, 0.7627], ["Zr", 0.1328, 0.05, 0.8732], ["O", 0.6859, 0.3093, 0.959], ["Zr", 0.3792, 0.1308, 0.8168], ["O", 0.3083, 0.6467, 0.674], ["O", 0.6262, 0.7911, 0.7852], ["O", 0.4167, 0.3432, 0.8082]]}, "structure_after_r2scan": {"lattice_angstrom": [[9.567, 5.524, 0.0], [-9.567, 5.524, 0.0], [0.0, 0.0, 44.483]], "sites_fractional": [["Ga", 0.9963, 0.4913, 0.6297], ["Ga", 0.1565, 0.8257, 0.6327], ["Ga", 0.0016, 0.0006, 0.6288], ["Ga", 0.1688, 0.3304, 0.6332], ["Ga", 0.3291, 0.6642, 0.6319], ["Ga", 0.3338, 0.1635, 0.6318], ["Ga", 0.4947, 0.493, 0.6289], ["Ga", 0.6578, 0.8266, 0.6283], ["Ga", 0.4993, 0.9976, 0.6322], ["Ga", 0.6629, 0.3287, 0.6309], ["Ga", 0.831, 0.6645, 0.6274], ["Ga", 0.8343, 0.1646, 0.6292], ["N", 0.1621, 0.663, 0.6171], ["N", 0.3283, 0.9929, 0.6185], ["N", 0.1696, 0.167, 0.6164], ["N", 0.3297, 0.4987, 0.6168], ["N", 0.4906, 0.8302, 0.6155], ["N", 0.4972, 0.3272, 0.6155], ["N", 0.6619, 0.6617, 0.6152], ["N", 0.831, 0.995, 0.616], ["N", 0.6658, 0.1642, 0.6164], ["N", 0.8308, 0.4954, 0.6162], ["N", 0.998, 0.8318, 0.6153], ["N", 0.0031, 0.3284, 0.6161], ["Ga", 0.1667, 0.6669, 0.573], ["Ga", 0.3326, 0.9988, 0.5736], ["Ga", 0.1681, 0.168, 0.5727], ["Ga", 0.3321, 0.4999, 0.5728], ["Ga", 0.4976, 0.8331, 0.5722], ["Ga", 0.4995, 0.3321, 0.5722], ["Ga", 0.6657, 0.666, 0.5717], ["Ga", 0.8333, 0.9994, 0.5721], ["Ga", 0.6662, 0.1663, 0.5725], ["Ga", 0.8328, 0.4987, 0.5722], ["Ga", 0.0008, 0.8336, 0.5719], ["Ga", 0.0014, 0.3327, 0.5724], ["N", 0.0, 0.5, 0.558], ["N", 0.1667, 0.8333, 0.558], ["N", 0.0, 0.0, 0.558], ["N", 0.1667, 0.3333, 0.558], ["N", 0.3333, 0.6667, 0.558], ["N", 0.3333, 0.1667, 0.558], ["N", 0.5, 0.5, 0.558], ["N", 0.6667, 0.8333, 0.558], ["N", 0.5, 0.0, 0.558], ["N", 0.6667, 0.3333, 0.558], ["N", 0.8333, 0.6667, 0.558], ["N", 0.8333, 0.1667, 0.558], ["Ga", 0.0, 0.5, 0.514], ["Ga", 0.1667, 0.8333, 0.514], ["Ga", 0.0, 0.0, 0.514], ["Ga", 0.1667, 0.3333, 0.514], ["Ga", 0.3333, 0.6667, 0.514], ["Ga", 0.3333, 0.1667, 0.514], ["Ga", 0.5, 0.5, 0.514], ["Ga", 0.6667, 0.8333, 0.514], ["Ga", 0.5, 0.0, 0.514], ["Ga", 0.6667, 0.3333, 0.514], ["Ga", 0.8333, 0.6667, 0.514], ["Ga", 0.8333, 0.1667, 0.514], ["N", 0.1667, 0.6667, 0.4996], ["N", 0.3333, 1.0, 0.4996], ["N", 0.1667, 0.1667, 0.4996], ["N", 0.3333, 0.5, 0.4996], ["N", 0.5, 0.8333, 0.4996], ["N", 0.5, 0.3333, 0.4996], ["N", 0.6667, 0.6667, 0.4996], ["N", 0.8333, 1.0, 0.4996], ["N", 0.6667, 0.1667, 0.4996], ["N", 0.8333, 0.5, 0.4996], ["N", 0.0, 0.8333, 0.4996], ["N", 1.0, 0.3333, 0.4996], ["Ga", 0.1667, 0.6667, 0.4556], ["Ga", 0.3333, 1.0, 0.4556], ["Ga", 0.1667, 0.1667, 0.4556], ["Ga", 0.3333, 0.5, 0.4556], ["Ga", 0.5, 0.8333, 0.4556], ["Ga", 0.5, 0.3333, 0.4556], ["Ga", 0.6667, 0.6667, 0.4556], ["Ga", 0.8333, 1.0, 0.4556], ["Ga", 0.6667, 0.1667, 0.4556], ["Ga", 0.8333, 0.5, 0.4556], ["Ga", 0.0, 0.8333, 0.4556], ["Ga", 1.0, 0.3333, 0.4556], ["N", 0.0, 0.5, 0.4412], ["N", 0.1667, 0.8333, 0.4412], ["N", 0.0, 0.0, 0.4412], ["N", 0.1667, 0.3333, 0.4412], ["N", 0.3333, 0.6667, 0.4412], ["N", 0.3333, 0.1667, 0.4412], ["N", 0.5, 0.5, 0.4412], ["N", 0.6667, 0.8333, 0.4412], ["N", 0.5, 0.0, 0.4412], ["N", 0.6667, 0.3333, 0.4412], ["N", 0.8333, 0.6667, 0.4412], ["N", 0.8333, 0.1667, 0.4412], ["Ga", 0.0, 0.5, 0.3972], ["Ga", 0.1667, 0.8333, 0.3972], ["Ga", 0.0, 0.0, 0.3972], ["Ga", 0.1667, 0.3333, 0.3972], ["Ga", 0.3333, 0.6667, 0.3972], ["Ga", 0.3333, 0.1667, 0.3972], ["Ga", 0.5, 0.5, 0.3972], ["Ga", 0.6667, 0.8333, 0.3972], ["Ga", 0.5, 0.0, 0.3972], ["Ga", 0.6667, 0.3333, 0.3972], ["Ga", 0.8333, 0.6667, 0.3972], ["Ga", 0.8333, 0.1667, 0.3972], ["N", 0.1667, 0.6667, 0.3828], ["N", 0.3333, 1.0, 0.3828], ["N", 0.1667, 0.1667, 0.3828], ["N", 0.3333, 0.5, 0.3828], ["N", 0.5, 0.8333, 0.3828], ["N", 0.5, 0.3333, 0.3828], ["N", 0.6667, 0.6667, 0.3828], ["N", 0.8333, 1.0, 0.3828], ["N", 0.6667, 0.1667, 0.3828], ["N", 0.8333, 0.5, 0.3828], ["N", 0.0, 0.8333, 0.3828], ["N", 1.0, 0.3333, 0.3828], ["H", 0.3333, 1.0, 0.3599], ["H", 0.1667, 0.1667, 0.3599], ["H", 0.3333, 0.5, 0.3599], ["H", 0.5, 0.8333, 0.3599], ["H", 0.6667, 0.6667, 0.3599], ["H", 0.6667, 0.1667, 0.3599], ["H", 0.8333, 0.5, 0.3599], ["H", 0.0, 0.8333, 0.3599], ["H", 1.0, 0.3333, 0.3599], ["Ga", 0.0032, 0.5082, 0.0006], ["Ga", 0.1713, 0.8404, 0.9996], ["Ga", 0.0039, 0.0065, 0.0007], ["Ga", 0.1709, 0.342, 0.9999], ["Ga", 0.3341, 0.6693, 0.0027], ["Ga", 0.3374, 0.174, 0.0038], ["Ga", 0.5032, 0.5025, 0.0008], ["Ga", 0.6681, 0.833, 0.0004], ["Ga", 0.5028, 0.0024, 0.9993], ["Ga", 0.6672, 0.3333, 0.9992], ["Ga", 0.8348, 0.6703, 0.9994], ["Ga", 0.8348, 0.1686, 0.9971], ["N", 0.1687, 0.6737, 0.0154], ["N", 0.3374, 0.0029, 0.0147], ["N", 0.1689, 0.1753, 0.0154], ["N", 0.3364, 0.5031, 0.0151], ["N", 0.5026, 0.8366, 0.0147], ["N", 0.5071, 0.3391, 0.0157], ["N", 0.6712, 0.6699, 0.0151], ["N", 0.8338, 0.0031, 0.0136], ["N", 0.6699, 0.1669, 0.0139], ["N", 0.8343, 0.5031, 0.0135], ["N", 0.0026, 0.8374, 0.0137], ["N", 0.9998, 0.3373, 0.0131], ["Ga", 0.1667, 0.6679, 0.0588], ["Ga", 0.3341, 0.9994, 0.0584], ["Ga", 0.1666, 0.1681, 0.0588], ["Ga", 0.3337, 0.4997, 0.0587], ["Ga", 0.5009, 0.8345, 0.0584], ["Ga", 0.502, 0.3348, 0.0588], ["Ga", 0.6676, 0.6672, 0.0584], ["Ga", 0.833, 0.0008, 0.0577], ["Ga", 0.6674, 0.1665, 0.0577], ["Ga", 0.833, 0.5003, 0.0578], ["Ga", 0.0002, 0.8336, 0.0579], ["Ga", 0.9993, 0.3332, 0.0576], ["N", 0.0, 0.5, 0.0728], ["N", 0.1667, 0.8333, 0.0728], ["N", 0.0, 0.0, 0.0728], ["N", 0.1667, 0.3333, 0.0728], ["N", 0.3333, 0.6667, 0.0728], ["N", 0.3333, 0.1667, 0.0728], ["N", 0.5, 0.5, 0.0728], ["N", 0.6667, 0.8333, 0.0728], ["N", 0.5, 0.0, 0.0728], ["N", 0.6667, 0.3333, 0.0728], ["N", 0.8333, 0.6667, 0.0728], ["N", 0.8333, 0.1667, 0.0728], ["Ga", 0.0, 0.5, 0.1168], ["Ga", 0.1667, 0.8333, 0.1168], ["Ga", 0.0, 0.0, 0.1168], ["Ga", 0.1667, 0.3333, 0.1168], ["Ga", 0.3333, 0.6667, 0.1168], ["Ga", 0.3333, 0.1667, 0.1168], ["Ga", 0.5, 0.5, 0.1168], ["Ga", 0.6667, 0.8333, 0.1168], ["Ga", 0.5, 0.0, 0.1168], ["Ga", 0.6667, 0.3333, 0.1168], ["Ga", 0.8333, 0.6667, 0.1168], ["Ga", 0.8333, 0.1667, 0.1168], ["N", 0.1667, 0.6667, 0.1312], ["N", 0.3333, 1.0, 0.1312], ["N", 0.1667, 0.1667, 0.1312], ["N", 0.3333, 0.5, 0.1312], ["N", 0.5, 0.8333, 0.1312], ["N", 0.5, 0.3333, 0.1312], ["N", 0.6667, 0.6667, 0.1312], ["N", 0.8333, 1.0, 0.1312], ["N", 0.6667, 0.1667, 0.1312], ["N", 0.8333, 0.5, 0.1312], ["N", 0.0, 0.8333, 0.1312], ["N", 1.0, 0.3333, 0.1312], ["Ga", 0.1667, 0.6667, 0.1752], ["Ga", 0.3333, 1.0, 0.1752], ["Ga", 0.1667, 0.1667, 0.1752], ["Ga", 0.3333, 0.5, 0.1752], ["Ga", 0.5, 0.8333, 0.1752], ["Ga", 0.5, 0.3333, 0.1752], ["Ga", 0.6667, 0.6667, 0.1752], ["Ga", 0.8333, 1.0, 0.1752], ["Ga", 0.6667, 0.1667, 0.1752], ["Ga", 0.8333, 0.5, 0.1752], ["Ga", 0.0, 0.8333, 0.1752], ["Ga", 1.0, 0.3333, 0.1752], ["N", 0.0, 0.5, 0.1895], ["N", 0.1667, 0.8333, 0.1895], ["N", 0.0, 0.0, 0.1895], ["N", 0.1667, 0.3333, 0.1895], ["N", 0.3333, 0.6667, 0.1895], ["N", 0.3333, 0.1667, 0.1895], ["N", 0.5, 0.5, 0.1895], ["N", 0.6667, 0.8333, 0.1895], ["N", 0.5, 0.0, 0.1895], ["N", 0.6667, 0.3333, 0.1895], ["N", 0.8333, 0.6667, 0.1895], ["N", 0.8333, 0.1667, 0.1895], ["Ga", 0.0, 0.5, 0.2335], ["Ga", 0.1667, 0.8333, 0.2335], ["Ga", 0.0, 0.0, 0.2335], ["Ga", 0.1667, 0.3333, 0.2335], ["Ga", 0.3333, 0.6667, 0.2335], ["Ga", 0.3333, 0.1667, 0.2335], ["Ga", 0.5, 0.5, 0.2335], ["Ga", 0.6667, 0.8333, 0.2335], ["Ga", 0.5, 0.0, 0.2335], ["Ga", 0.6667, 0.3333, 0.2335], ["Ga", 0.8333, 0.6667, 0.2335], ["Ga", 0.8333, 0.1667, 0.2335], ["N", 0.1667, 0.6667, 0.2479], ["N", 0.3333, 1.0, 0.2479], ["N", 0.1667, 0.1667, 0.2479], ["N", 0.3333, 0.5, 0.2479], ["N", 0.5, 0.8333, 0.2479], ["N", 0.5, 0.3333, 0.2479], ["N", 0.6667, 0.6667, 0.2479], ["N", 0.8333, 1.0, 0.2479], ["N", 0.6667, 0.1667, 0.2479], ["N", 0.8333, 0.5, 0.2479], ["N", 0.0, 0.8333, 0.2479], ["N", 1.0, 0.3333, 0.2479], ["H", 0.3333, 1.0, 0.2709], ["H", 0.1667, 0.1667, 0.2709], ["H", 0.3333, 0.5, 0.2709], ["H", 0.5, 0.8333, 0.2709], ["H", 0.6667, 0.6667, 0.2709], ["H", 0.6667, 0.1667, 0.2709], ["H", 0.8333, 0.5, 0.2709], ["H", 0.0, 0.8333, 0.2709], ["H", 1.0, 0.3333, 0.2709], ["O", 0.7503, 0.3127, 0.8935], ["Zr", 0.6729, 0.1734, 0.9306], ["O", 0.5741, 0.7176, 0.904], ["O", 0.4999, 0.2043, 0.7794], ["Zr", 0.6509, 0.6127, 0.9298], ["O", 0.6456, 0.8053, 0.9592], ["O", 0.2004, 0.0752, 0.7831], ["Zr", 0.5576, 0.2989, 0.8777], ["O", 0.9183, 0.8897, 0.8525], ["O", 0.3433, 0.145, 0.7302], ["O", 0.7648, 0.4482, 0.7812], ["O", 0.8135, 0.8831, 0.7041], ["Ta", 0.8484, 0.6817, 0.8536], ["O", 0.8478, 0.3484, 0.8344], ["Zr", 0.0096, 0.7275, 0.9288], ["O", 0.1685, 0.9482, 0.8357], ["O", 0.9219, 0.4921, 0.7231], ["Zr", 0.9963, 0.9342, 0.8021], ["O", 0.0567, 0.7987, 0.7825], ["O", 0.6481, 0.3349, 0.6722], ["O", 0.3364, 0.2109, 0.8583], ["O", 0.0218, 0.0423, 0.9607], ["Zr", 0.8242, 0.0698, 0.7637], ["Zr", 0.502, 0.8128, 0.9348], ["O", 0.6684, 0.5271, 0.8477], ["O", 0.8811, 0.2674, 0.7806], ["O", 0.5784, 0.5465, 0.7705], ["Zr", 0.2365, 0.9466, 0.7528], ["O", 0.9922, 0.4642, 0.6705], ["O", 0.0938, 0.9607, 0.7226], ["O", 0.4877, 0.4775, 0.6698], ["Zr", 0.7528, 0.9512, 0.8736], ["O", 0.1945, 0.3224, 0.6749], ["O", 0.0558, 0.5999, 0.9052], ["O", 0.6156, 0.8279, 0.6674], ["O", 0.3062, 0.3503, 0.7299], ["Zr", 0.5168, 0.1599, 0.7056], ["O", 0.839, 0.6746, 0.9568], ["O", 0.5853, 0.3607, 0.7263], ["O", 0.6453, 0.9112, 0.7366], ["O", 0.8347, 0.6782, 0.728], ["Ta", 0.1609, 0.53, 0.9338], ["O", 0.1985, 0.1642, 0.9117], ["O", 0.8166, 0.1078, 0.8486], ["O", 0.1037, 0.1866, 0.8436], ["O", 0.5831, 0.4457, 0.9047], ["O", 0.0632, 0.563, 0.7878], ["Zr", 0.9732, 0.2626, 0.821], ["Zr", 0.0295, 0.1782, 0.9324], ["O", 0.1381, 0.4666, 0.7219], ["Zr", 0.6899, 0.9883, 0.6933], ["O", 0.0404, 0.3644, 0.9092], ["Zr", 0.6976, 0.2606, 0.7995], ["Zr", 0.1253, 0.6331, 0.6979], ["O", 0.3048, 0.7458, 0.8502], ["O", 0.5181, 0.5131, 0.9605], ["O", 0.16, 0.3737, 0.9579], ["O", 0.3164, 0.6573, 0.9081], ["Zr", 0.9168, 0.3131, 0.7062], ["O", 0.5294, 0.0245, 0.6737], ["Zr", 0.5974, 0.6309, 0.8126], ["Ta", 0.9464, 0.8359, 0.6964], ["O", 0.3472, 0.1802, 0.9638], ["Zr", 0.929, 0.5979, 0.7614], ["O", 0.8446, 0.689, 0.8972], ["Zr", 0.479, 0.87, 0.7686], ["Zr", 0.3573, 0.5228, 0.7025], ["O", 0.6175, 0.7747, 0.8481], ["Zr", 0.2024, 0.1668, 0.7011], ["Zr", 0.6869, 0.7455, 0.7462], ["O", 0.9405, 0.0827, 0.7996], ["O", 0.8235, 0.672, 0.6692], ["O", 0.9418, 0.1636, 0.7268], ["O", 0.3428, 0.1574, 0.6739], ["O", 0.844, 0.1594, 0.6706], ["O", 0.474, 0.1392, 0.9079], ["O", 0.3983, 0.5608, 0.8256], ["O", 0.8195, 0.7256, 0.8111], ["O", 0.6401, 0.0515, 0.7848], ["Zr", 0.956, 0.4355, 0.8736], ["O", 0.4216, 0.965, 0.735], ["O", 0.1236, 0.9011, 0.9023], ["Zr", 0.1894, 0.7487, 0.8175], ["O", 0.6323, 0.9822, 0.905], ["O", 0.0371, 0.5586, 0.9595], ["O", 0.5117, 0.9911, 0.9568], ["O", 0.1032, 0.7827, 0.6737], ["O", 0.3243, 0.6679, 0.9615], ["O", 0.8406, 0.1674, 0.954], ["Zr", 0.6621, 0.5098, 0.6945], ["Zr", 0.4143, 0.6581, 0.8672], ["O", 0.7065, 0.1807, 0.7182], ["O", 0.1773, 0.3725, 0.7977], ["O", 0.0363, 0.0023, 0.67], ["O", 0.1046, 0.4211, 0.8507], ["O", 0.1441, 0.7395, 0.7354], ["O", 0.5695, 0.6111, 0.7135], ["O", 0.9366, 0.043, 0.8976], ["O", 0.556, 0.2019, 0.836], ["O", 0.9853, 0.6322, 0.8478], ["O", 0.3435, 0.4501, 0.8751], ["Ta", 0.2797, 0.3587, 0.8383], ["O", 0.1728, 0.863, 0.9573], ["Zr", 0.2877, 0.0581, 0.9314], ["Zr", 0.2073, 0.524, 0.768], ["Zr", 0.4479, 0.3367, 0.7605], ["O", 0.319, 0.7045, 0.791], ["O", 0.3388, 0.9339, 0.794], ["O", 0.3808, 0.6488, 0.7399], ["O", 0.8711, 0.9, 0.7633], ["Zr", 0.1114, 0.0435, 0.8734], ["O", 0.6756, 0.3053, 0.9591], ["Zr", 0.3576, 0.1197, 0.8169], ["O", 0.2968, 0.6404, 0.6743], ["O", 0.6052, 0.783, 0.7852], ["O", 0.3965, 0.3331, 0.8081]]}, "definitions": "The barrier for holes is the channel's valence edge less the insulator's, and that for electrons is the insulator's conduction edge less the channel's. By our own rule, the glass's valence edge passes over one filled level for every 20 anions, which in oxides usually puts it 0.2 to 0.7 eV under the highest, and with nitrogen can put it further. Its conduction edge passes over up to as many empty levels that are spread over fewer than ten atoms.", "run_times": ["r²SCAN and HSE06 on the channel's crystal (4 atoms): 11 s on 16 vCPUs (Intel Xeon).", "melt, quench and vibrations of the glass with PET-MAD, 6 runs (107 atoms): 2,308 to 2,404 s each on 4 vCPUs (AMD EPYC).", "r²SCAN relaxation of the glass in the DFT code, 6 runs (107 atoms): 113 to 614 s each on 16 vCPUs (AMD EPYC, Intel Xeon).", "levels of the glass in the DFT code, once with HSE06 and twice with dielectric-dependent PBE0, 6 runs (107 atoms): 336 to 632 s each on 16 vCPUs (AMD EPYC, Intel Xeon).", "melt and quench of the insulator on the channel with PET-MAD, 10 runs (284 atoms): 1,248 to 1,558 s each on 16 vCPUs (AMD EPYC, Intel Xeon).", "r²SCAN relaxation of the stack in the DFT code, 10 runs (374 atoms): 373 to 942 s each on 16 vCPUs (AMD EPYC, Intel Xeon)."]}